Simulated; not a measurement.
{"formula": "MgIr2", "space_group": "P6_3/mmc", "property": "surface energy and work function", "of": {"face": "(1 0 -1 0)", "termination": "Mg2Ir, with 2 Ir at 0.74 Å beneath it as cut"}, "method": {"name": "r²SCAN on a slab", "program": "dft", "known_error": "In our r²SCAN tests, work functions were 0.2 eV too low on average and up to 0.7 (37 faces of 16 crystals), and five elements' mean surface energies within 21% of measurement; compounds' are untested."}, "notes": ["The surface stress is rough: in our test on one face of a metal, it went from 0.8 to 1.9 N/m with the mesh and the thickness.", "The cut breaks 36.9 Mg–Ir (2.99 to 3.04 Å), 9.2 Ir–Ir (2.50 Å) and 9.2 Mg–Mg (3.20 Å) bonds per nm², for the two new faces together.", "The slab is bare and stoichiometric. A learned potential (PET-OMat) chose its cut and starting positions, from which r²SCAN relaxed it. A reconstruction may have been missed, and no other thickness was tried.", "The values leave out spin–orbit coupling."], "structure": {"cell": {"a": 5.166, "c": 8.39}, "sites": [["Mg", "4f", "1/3", "2/3", 0.0695], ["Ir", "2a", 0, 0, 0], ["Ir", "6h", 0.828, 0.656, 0.25]], "relaxed_in": "r²SCAN", "starting_structure": "a measured one from the Crystallography Open Database", "slab": {"atoms": 36, "thickness_A": 13.4, "surface_cell": {"a": 5.17, "b": 8.39, "gamma": 90.0}}}, "values": {"surface_energy_J_per_m2": 1.99, "work_function_eV": 4.19, "tensile_surface_stress_averaged_over_directions_N_per_m": 1.7, "outer_atoms_move_out_from_slab_middle_A": {"Mg": -0.26, "Ir": 0.0}}, "ground_state": {"method": "r²SCAN", "program": "dft", "energy_above_hull_meV_per_atom": 16, "magnetic_order": "none"}, "run_times": {"this_property": ["The learned potential PET-OMat, first guess at the structure, which DFT may not use (12 atoms): 7 s on 4 vCPUs (Intel Xeon).", "The learned potential PET-OMat, screening and relaxations of candidate slabs, 3 runs (at most 112 atoms): from 73 s (1 face) to 3.3 min (12 faces) on 16 vCPUs, summing to 5.8 min.", "r²SCAN relaxation in a fixed cell (48 atoms, 21 k-points, cell with vacuum, 6 steps): 37 s on 16 vCPUs (AMD EPYC 9R45).", "r²SCAN single point, 3 runs: from 80 s (12 atoms, 1,210 k-points) to 3.7 min (48 atoms, 55 k-points, cell with vacuum) on 4 vCPUs (Intel Xeon), summing to 7.9 min.", "r²SCAN relaxation in a fixed cell, 4 runs (cell with vacuum): from 21 s (24 atoms, 49 k-points, 6 steps) to 95 s (48 atoms, 35 k-points, 5 steps) on 16 vCPUs (AMD EPYC), summing to 3.8 min.", "r²SCAN single point, 5 runs: from 20 s (24 atoms, 121 k-points, cell with vacuum) to 2.0 min (48 atoms, 77 k-points, cell with vacuum) on 16 vCPUs (AMD EPYC), summing to 5.0 min.", "r²SCAN single point (12 atoms, 968 k-points): 25 s on 4 vCPUs (AMD EPYC).", "Together these used 4.6 vCPU-hours.", "These runs were for 5 cuts of its faces together."]}}